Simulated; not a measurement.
{"formula": "Tb2Co3Ge5", "space_group": "Ibam", "property": "magnetic moments under pressure", "method": {"name": "r²SCAN, from cells of slightly less and more volume with the shape and atoms relaxed, at 0 K", "program": "our DFT code", "known_error": "In our tests of r²SCAN on three strongly magnetic metals, the net moment's fall with pressure was within 12% of the measured one in two of them, but three times too small in YFe₂, and in 29 crystals whose d ln m/d ln V was 1 or more, another meta-GGA found no magnetic order in half, and typically differed by a factor of two in the rest; none of those tests used our PAW files with 4f in the core."}, "notes": ["The remaining notes are on the crystal's structure and ground state.", "Tb is calculated as trivalent, with its 4f electrons held in the core, so their moment and levels are left out. Its PAW file is pslibrary's, regenerated with an added f projector that was set by agreement with VASP.", "r²SCAN can give a metal moments that are too large, or that the real one lacks, and can choose the wrong order."], "values": {"log_moment_slope_with_log_volume": 2.23, "hydrostatic_bulk_modulus_GPa": 125}, "structure": {"cell": {"a": 9.606, "b": 11.617, "c": 5.775}, "sites": [["Tb", "8j", 0.2346, 0.3641, 0], ["Co", "4a", 0, 0, 0.25], ["Co", "8j", 0.1058, 0.6391, 0], ["Ge", "4b", 0.5, 0, 0.25], ["Ge", "8g", 0, 0.2284, 0.25], ["Ge", "8j", 0.1629, 0.095, 0]], "relaxed_in": "r²SCAN", "starting_structure": "a calculated one from the Materials Project"}, "ground_state": {"method": "r²SCAN", "program": "our DFT code", "energy_above_hull_meV_per_atom": 0, "magnetic_order_without_4f_moments": "ferromagnetic"}, "notes_on_the_results": {"notes": ["With 2% less and more volume (steps of 0.02 in ln V), and the shape and atoms relaxed, in the same magnetic order, the pressure changes by +2.62 and −2.38 GPa, which is a bulk modulus of 125 GPa. Each 1% of volume changes a by 0.28%, b by 0.30% and c by 0.42%.", "The integral of the spin density's size, which is 0.14 μB per atom, changes by −4.61% when squeezed and by +4.29% when stretched, so d ln m/d ln V is 2.23. The net moment changes by −0.030 and +0.026 μB per formula unit.", "The remaining notes are on the crystal's structure and ground state.", "The crystal's relaxation began in space group C2/c with 20 atoms in the primitive cell, and ended within 0.03 Å of the higher symmetry of space group Ibam."]}, "run_times": {"this_property": ["Our DFT code, r²SCAN relaxation in a fixed cell, 9 runs (20 atoms, 288 k-points, spin-polarised): from 70 s (2 steps) to 2.6 min (5 steps) on 16 vCPUs, summing to 18 min."]}}